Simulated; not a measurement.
{"material": "amorphous Si₆₆Zr₂₃Zn₁₁ oxide", "family": "silicate glasses and oxynitrides", "design": {"base": "Si", "second": "Zr", "second_percent": 23, "third": "Zn", "third_percent": 11, "fourth": null, "fourth_percent": 0, "nitrogen": 0}, "nominal_atomic_percent": {"O": 65.4, "Si": 22.84, "Zn": 3.81, "Zr": 7.96}, "method": "One cell of this glass, which learned potentials quenched from the melt and DFT then relaxed. One cell's values scatter about the glass's. Springs kept the hot anions from pairing. So fast a quench leaves more disorder than a real glass has, and the composition may really crystallise or unmix. VASP then calculated the cells in r²SCAN+rVV10 at one k-point, without spin. A cell counts as relaxed if no force is over 0.15 eV/Å. A learned potential proposes how the ions follow a strain or a field, and directions in which it slides are pinned. That can leave one cell's modulus a fifth too high. The moduli are Voigt's averages, an upper bound. Neighbours are counted within 1.32 times the cation's usual distance to its three nearest anions, and their means are over the cations. The mean bond length averages each kind of bond's median. The formation energy is from the elements' crystals and molecules, whose runs had their own cutoff and k-meshes, with no correction. The electrons' responses are plain r²SCAN's. The spectrum is of independent electrons on a finer mesh, with the empty bands raised by HSE06's shift. Tauc's line is fitted where α is 30,000 to 200,000 per cm, and no gap is given where it ends well below the cells' lowest transitions. The index is at 633 nm, from ε∞ in a finite field, with that spectrum's dispersion.", "check_against_measurements": {"summary": "Against measurements on dense films and bulk glasses of oxides and oxynitrides, this method's mean error, and its root-mean-square error in a change, were: density 1% low and 5% (45 cases); Young's modulus 18% low and 21% (29 cases); index 1% high and 3% (34 cases); dielectric constant κ 3% low and 37% (76 cases); Tauc gap 13% low and 23% (31 cases, and 1 with no value). Over amorphous materials of all sorts, they were 1% high and 2% for 50 bond lengths, and 1% high and 13% for 53 coordination numbers. No formation energy or thermal conductivity was compared.", "properties": {"density": {"bar": "met", "least_change_taken_as_resolved": "12%"}, "Young's modulus": {"bar": "missed, with an error in a change of 21% (23% among films), against a bar of 11% and 64% for predicting no change", "least_change_taken_as_resolved": "26%"}, "refractive index": {"bar": "missed, with an error in a change of 4.1% among films, against a bar of 3.5% and 19% for predicting no change", "least_change_taken_as_resolved": "7%"}, "dielectric constant κ": {"bar": "missed, with an error in a change of 37% (45% among films), against a bar of 15% and 90% for predicting no change", "least_change_taken_as_resolved": "57%"}, "Tauc gap": {"bar": "missed, with an error in a change of 23%, against a bar of 9% and 39% for predicting no change", "least_change_taken_as_resolved": "26%"}, "mean bond length": {"bar": "missed, with an error in a change of 2.7% among films, against a bar of 2% and 22% for predicting no change", "least_change_taken_as_resolved": "4%"}, "mean coordination number": {"bar": "missed, with an error in a change of 13% (15% among films), against a bar of 10% and 69% for predicting no change", "least_change_taken_as_resolved": "17%"}}}, "atoms_in_the_cell": {"O": 66, "Si": 23, "Zn": 4, "Zr": 8}, "density_g_per_cm3": 3.002, "youngs_modulus_gpa": 62.845, "mean_coordination": 4.257, "mean_bond_length_angstrom": 1.766, "formation_energy_ev_per_atom": -2.989, "bulk_modulus_gpa": 42.914, "shear_modulus_gpa": 25.019, "failures": [], "structure_from_the_learned_potential": {"cubic_cell_side_angstrom": 11.476, "positions_angstrom": {"O": [[1.623, 9.81, 5.592], [7.006, 4.248, 4.517], [6.305, 7.523, 9.617], [1.532, 7.419, 8.12], [6.319, 0.101, 10.644], [2.866, 0.824, 3.624], [3.506, 4.55, 9.585], [9.825, 2.65, 0.811], [0.395, 7.84, 0.598], [7.79, 6.547, 0.659], [1.385, 5.313, 2.125], [10.822, 10.649, 3.952], [5.108, 3.664, 7.659], [7.725, 9.453, 3.42], [9.037, 3.425, 7.389], [1.545, 0.953, 6.342], [11.375, 10.698, 7.35], [3.43, 4.306, 0.749], [0.273, 1.64, 3.809], [0.601, 8.225, 3.551], [3.318, 7.715, 3.1], [5.166, 2.877, 10.826], [10.025, 0.932, 5.705], [6.425, 4.559, 1.948], [3.68, 8.118, 9.668], [7.448, 1.865, 1.541], [1.862, 7.15, 5.566], [9.665, 4.533, 5.173], [1.371, 0.903, 9.543], [6.465, 0.498, 7.157], [10.025, 3.297, 9.84], [5.498, 10.817, 3.875], [9.327, 1.216, 3.147], [9.439, 8.243, 1.768], [6.708, 9.675, 5.922], [5.085, 2.838, 3.44], [2.15, 3.016, 4.951], [0.953, 3.775, 0.003], [2.501, 3.065, 7.631], [5.082, 9.526, 0.263], [3.971, 8.015, 6.822], [6.8, 9.594, 8.458], [2.906, 7.213, 0.357], [7.668, 2.215, 9.263], [11.061, 7.626, 9.713], [7.891, 4.063, 11.287], [8.671, 7.666, 8.112], [4.7, 0.555, 1.101], [5.603, 7.26, 1.811], [8.799, 10.6, 7.191], [3.2, 5.529, 7.185], [10.136, 5.397, 0.039], [1.563, 9.869, 10.356], [10.985, 8.231, 5.966], [4.835, 5.578, 3.73], [8.917, 3.822, 2.817], [8.552, 8.646, 10.505], [8.377, 6.282, 3.664], [10.676, 5.492, 7.405], [5.536, 5.421, 11.149], [3.757, 11.307, 10.193], [9.948, 1.157, 8.351], [2.01, 2.781, 2.252], [5.807, 8.046, 4.135], [0.081, 3.186, 6.589], [2.477, 10.61, 7.99]], "Si": [[9.604, 3.929, 11.283], [5.775, 4.281, 3.438], [7.671, 8.335, 9.199], [4.772, 7.134, 3.239], [2.701, 7.067, 6.969], [8.878, 2.362, 2.132], [0.902, 8.399, 5.159], [1.895, 4.05, 1.27], [1.423, 10.878, 6.789], [6.937, 5.192, 0.562], [2.285, 11.076, 9.55], [1.569, 2.574, 6.406], [10.489, 0.691, 4.155], [3.641, 4.199, 7.961], [10.054, 0.118, 7.107], [10.271, 4.164, 6.615], [7.186, 10.573, 7.175], [1.813, 2.053, 3.672], [6.407, 9.586, 4.359], [8.504, 4.729, 4.09], [9.16, 2.507, 8.701], [4.351, 4.254, 10.92], [4.921, 11.055, 11.284]], "Zn": [[5.029, 8.434, 8.239], [6.094, 2.163, 7.722], [1.054, 2.378, 10.409], [10.411, 9.206, 2.992]], "Zr": [[4.849, 7.654, 11.193], [6.822, 1.914, 11.113], [9.91, 7.408, 11.417], [1.651, 7.943, 10.225], [1.67, 7.226, 2.053], [4.706, 0.922, 3.026], [7.633, 7.652, 2.508], [10.646, 7.397, 7.734]]}}, "structure_relaxed_by_dft": {"cubic_cell_side_angstrom": 11.421, "positions_angstrom": {"O": [[1.618, 9.735, 5.539], [6.948, 4.266, 4.535], [6.246, 7.422, 9.555], [1.517, 7.407, 8.025], [6.393, 0.045, 10.517], [2.921, 0.779, 3.547], [3.464, 4.558, 9.521], [9.71, 2.564, 0.865], [0.38, 7.802, 0.547], [7.734, 6.515, 0.624], [1.386, 5.275, 2.126], [10.732, 10.576, 4.014], [5.109, 3.672, 7.64], [7.808, 9.431, 3.4], [9.018, 3.366, 7.402], [1.525, 0.916, 6.322], [11.354, 10.575, 7.373], [3.395, 4.231, 0.725], [0.296, 1.576, 3.818], [0.543, 8.2, 3.469], [3.28, 7.782, 3.035], [5.142, 2.84, 10.7], [9.998, 0.908, 5.779], [6.368, 4.569, 1.97], [3.656, 8.164, 9.594], [7.32, 1.846, 1.677], [1.816, 7.084, 5.466], [9.598, 4.534, 5.193], [1.445, 0.935, 9.443], [6.486, 0.532, 7.175], [10.015, 3.241, 9.858], [5.62, 10.886, 3.807], [9.243, 1.237, 3.265], [9.375, 8.214, 1.71], [6.742, 9.68, 5.875], [4.98, 2.907, 3.456], [2.185, 2.955, 4.917], [0.882, 3.744, 0.009], [2.509, 3.028, 7.595], [5.109, 9.467, 0.281], [3.945, 7.969, 6.707], [6.704, 9.512, 8.402], [2.874, 7.132, 0.296], [7.643, 2.186, 9.293], [10.984, 7.612, 9.626], [7.837, 3.998, 11.284], [8.576, 7.585, 8.033], [4.837, 0.636, 0.986], [5.553, 7.222, 1.768], [8.779, 10.5, 7.273], [3.161, 5.489, 7.1], [10.074, 5.349, 0.094], [1.54, 9.853, 10.309], [10.886, 8.183, 5.876], [4.795, 5.648, 3.75], [8.862, 3.831, 2.833], [8.487, 8.604, 10.422], [8.318, 6.292, 3.65], [10.637, 5.452, 7.424], [5.492, 5.37, 11.093], [3.797, 11.219, 10.115], [9.948, 1.112, 8.407], [1.978, 2.721, 2.219], [5.796, 8.127, 4.034], [0.098, 3.166, 6.541], [2.52, 10.52, 7.936]], "Si": [[9.556, 3.87, 11.297], [5.712, 4.332, 3.462], [7.591, 8.255, 9.135], [4.728, 7.185, 3.202], [2.668, 7.024, 6.866], [8.78, 2.342, 2.215], [0.863, 8.35, 5.072], [1.86, 4.002, 1.257], [1.441, 10.781, 6.756], [6.883, 5.155, 0.567], [2.312, 11.021, 9.487], [1.58, 2.536, 6.371], [10.436, 0.681, 4.22], [3.627, 4.185, 7.906], [10.038, 0.069, 7.166], [10.229, 4.132, 6.617], [7.165, 10.533, 7.178], [1.836, 1.991, 3.643], [6.475, 9.623, 4.31], [8.446, 4.745, 4.103], [9.133, 2.457, 8.724], [4.313, 4.206, 10.838], [4.986, 10.974, 11.17]], "Zn": [[4.956, 8.447, 8.144], [6.12, 2.188, 7.801], [0.97, 2.391, 10.286], [10.228, 9.194, 3.011]], "Zr": [[4.813, 7.601, 11.106], [6.759, 1.854, 11.15], [9.845, 7.362, 11.335], [1.63, 7.923, 10.124], [1.639, 7.197, 2.007], [4.762, 0.998, 2.942], [7.575, 7.635, 2.455], [10.553, 7.375, 7.661]]}}, "run_times": ["melt and quench on the learned potential PET-MAD-S 1.6 (with VASP's single points, to correct its pressure), 6 runs (99 to 101 atoms): 6,332 to 6,980 s each on 4 vCPUs (AMD EPYC).", "r²SCAN+rVV10 relaxation in VASP, 6 runs (99 to 101 atoms): 484 to 3,423 s each on 16 vCPUs (AMD EPYC).", "r²SCAN response to a field in VASP, 4 runs (99 to 101 atoms): 1,276 to 2,604 s each on 16 vCPUs (AMD EPYC, Intel Xeon).", "r²SCAN+rVV10 force constants in VASP, 4 runs (99 to 101 atoms): 901 to 1,151 s each on 16 vCPUs (AMD EPYC, Intel Xeon).", "r²SCAN+rVV10 elastic constants in VASP, 6 runs (99 to 101 atoms): 1,491 to 2,845 s each on 16 vCPUs (AMD EPYC, Intel Xeon).", "HSE06 levels in VASP, 4 runs (99 to 101 atoms): 169 to 334 s each on 16 vCPUs (AMD EPYC, Intel Xeon).", "r²SCAN optical spectrum in VASP, 4 runs (99 to 101 atoms): 429 to 939 s each on 16 vCPUs (AMD EPYC, Intel Xeon).", "r²SCAN response to a field in VASP (again, by damped steps, as the Born charges had missed their sum rule), 2 runs (99 to 101 atoms): 1,734 to 1,912 s each on 16 vCPUs (Intel Xeon)."]}